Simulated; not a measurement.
{"formula": "Sr2Pd3PtIn4", "space_group": "P-4m2", "property": "electric field gradients and quadrupole couplings", "method": {"name": "r²SCAN", "program": "our DFT code", "known_error": "These runs use's own PAW data, which differ from the ground state's."}, "notes": ["The gradients are for atoms at rest. Vzz is the tensor's principal value of largest size. A coupling is the size of eQVzz/h, for the isotope's tabulated quadrupole moment Q (Stone, IAEA, INDC(NDS)-0833, 2021). A site's number counts its element's sites in the structure's order.", "Spin–orbit coupling is left out, which can move the gradients at and beside Pt and In. In our tests it moved some heavy elements' by next to nothing, and Bi's in Bi₂Se₃ by over half.", "We haven't compared a gradient at Pt with measurement, so the known error doesn't cover it."], "caution": "Some of these results are doubtful; see the notes after them.", "values": {"sites": {"Sr": {"Vzz_1e21_V_per_m2": 0.59, "asymmetry": 0.91, "isotope": "87Sr", "quadrupole_coupling_size_MHz": 4.32, "highest_NQR_line_MHz": 0.668}, "Pd1": {"Vzz_1e21_V_per_m2": 7.85, "asymmetry": 0.0, "isotope": "105Pd", "quadrupole_coupling_size_MHz": 125, "highest_NQR_line_MHz": 37.6}, "Pd2": {"Vzz_1e21_V_per_m2": -1.14, "asymmetry": 0.05, "isotope": "105Pd", "quadrupole_coupling_size_MHz": 18.3, "highest_NQR_line_MHz": 5.48}, "Pt": {"Vzz_1e21_V_per_m2": 16.7, "asymmetry": 0.0, "Vzz_axis": "along c"}, "In1": {"Vzz_1e21_V_per_m2": 4.14, "asymmetry": 0.0, "isotope": "115In", "quadrupole_coupling_size_MHz": 77.3, "highest_NQR_line_MHz": 12.9}, "In2": {"Vzz_1e21_V_per_m2": 4.36, "asymmetry": 0.0, "isotope": "115In", "quadrupole_coupling_size_MHz": 81.4, "highest_NQR_line_MHz": 13.6}, "In3": {"Vzz_1e21_V_per_m2": 4.55, "asymmetry": 0.54, "isotope": "115In", "quadrupole_coupling_size_MHz": 85.0, "highest_NQR_line_MHz": 13.8}}}, "structure": {"cell": {"a": 4.763, "c": 10.36}, "sites": [["Sr", "2g", 0, 0.5, 0.2341], ["Pd", "1a", 0, 0, 0], ["Pd", "2g", 0, 0.5, 0.6249], ["Pt", "1b", 0.5, 0.5, 0], ["In", "1c", 0.5, 0.5, 0.5], ["In", "1d", 0, 0, 0.5], ["In", "2g", 0, 0.5, 0.8797]], "relaxed_in": "r²SCAN", "starting_structure": "a calculated one from the Alexandria database"}, "ground_state": {"method": "r²SCAN", "program": "our DFT code", "energy_above_hull_meV_per_atom": 42, "magnetic_order": "none"}, "notes_on_the_results": {"notes": ["By Löwdin's projections in our DFT code, Pt's d orbitals hold 9.16 electrons, and dxy + dx²−y² − (dxz + dyz)/2 − dz² is −0.08, with z along the axis of Vzz. These counts move charge from anions to cations, so they compare only between sites with like neighbours, and to about 0.03 electron. A positive imbalance makes Vzz more positive, but uneven p orbitals, which aren't counted, often outweigh it.", "The gradient at Pd1, Pd2 and Pt is what is left of large parts that cancel. In our repeats of gradients over 0.3 × 10²¹ V/m² that passed our other checks, our DFT code's and VASP's sizes differed by over a quarter at 3 of 36 sites of Pd.", "At Sr, Pd1, Pd2, In1, In2 and In3, a coarser mesh of k-points may change the gradient by up to a quarter, or by 0.04 × 10²¹ V/m² where it is small.", "Where the asymmetry is near 1, Vzz's sign and axis say little."]}, "run_times": {"this_property": ["Our DFT code, r²SCAN single point with electric field gradients (10 atoms, 1,690 k-points): 2.4 min on 4 vCPUs (Intel Xeon).", "Our DFT code, r²SCAN single point with electric field gradients on a coarser k-mesh as a check (10 atoms, 768 k-points): 86 s on 4 vCPUs (Intel Xeon).", "Our DFT code, r²SCAN single point (10 atoms, 384 k-points): 46 s on 4 vCPUs (AMD EPYC).", "Together these used 18 vCPU-minutes."]}}